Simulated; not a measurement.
{"formula": "NiIr2Pt", "space_group": "P4mm", "property": "relaxed structure and formation energy", "method": {"name": "r²SCAN", "program": "dft", "known_error": "On magnetic metals in our tests, it missed measured formation enthalpies by 0.08 eV per atom and volumes by 2% on average. Its competing phases and elements may have used any of our builds. Put on one zero, their energies agreed within 0.13 meV per atom in nine of ten, but about one magnetic run in fifty ended in another state."}, "notes": ["A learned potential took the relaxation's first steps, and DFT finished it. No distortion of lower symmetry was looked for, except any that an order of spins or orbitals brings, so the crystal may be unstable against one.", "The values with spin–orbit coupling rest on a further run, with no atom moved and the spins started along c. All the others leave it out.", "The hull is built from a list of measured and predicted phases of these elements, in the same method. Most of those were relaxed by a learned potential and then loosely by DFT, which in a few left the potential's cell as it was.", "In our tests the cohesive energies of 22 transition metals missed by 0.4 eV per atom on average, and a compound carries its elements' errors in proportion.", "The states at the Fermi level are averaged over about 0.1 eV.", "A label such as Ir1 counts that element's sites, in the structure's order.", "The formation energy is relative to ferromagnetic fcc Ni, fcc Ir and fcc Pt.", "Our list of phases has no other structure of this formula, so none was compared."], "caution": "Some of these results are doubtful; see the notes after them.", "structure": {"cell": {"a": 2.714, "c": 7.393}, "sites": [["Ni", "1a", 0, 0, 0], ["Ir", "1a", 0, 0, 0.4843], ["Ir", "1b", 0.5, 0.5, 0.2335], ["Pt", "1b", 0.5, 0.5, 0.7568]], "relaxed_in": "r²SCAN", "before_relaxation": {"source": "a calculated one from the Alexandria database", "space_group": "P4mm", "cell": {"a": 2.732, "c": 7.494}, "sites": [["Ni", "1a", 0, 0, 0], ["Ir", "1a", 0, 0, 0.482], ["Ir", "1b", 0.5, 0.5, 0.2335], ["Pt", "1b", 0.5, 0.5, 0.7533]]}}, "values": {"formation_energy_eV_per_atom": -0.002, "energy_above_hull_meV_per_atom": 64, "cohesive_energy_eV_per_atom": 6.15, "band_gap_eV": 0.0, "states_at_fermi_level_per_eV_per_atom": 0.93, "unenhanced_sommerfeld_coefficient_mJ_per_K2_per_mol_of_atoms": 2.18, "density_g_per_cm3": 19.45, "volume_Å3_per_atom": 13.62, "magnetic_order": "antiferromagnetic", "kind_of_order_is_decided_in_this_method": false, "net_moment_μB_per_formula_unit": 0.0, "formation_energy_with_spin_orbit_eV_per_atom": 0.002, "band_gap_with_spin_orbit_eV": 0.0, "states_at_fermi_level_with_spin_orbit_per_eV_per_atom": 0.97, "dimensions_of_bonding": 3, "is_polar": true, "nearest_neighbours_Å": {"Ni–Ir": 2.58, "Ni–Pt": 2.63, "Ir–Ir": 2.67}, "neighbours": {"Ni": "4 Ir at 2.58 Å, 4 Pt at 2.63 Å and 4 Ni at 2.71 Å [cuboctahedron]", "Ir1": "8 Ir (4 at 2.67 and 4 at 2.71 Å) and 4 Pt at 2.78 Å [cuboctahedron]", "Ir2": "4 Ni at 2.58 Å and 8 Ir (4 at 2.67 and 4 at 2.71 Å) [cuboctahedron]", "Pt": "4 Ni at 2.63 Å, 4 Pt at 2.71 Å and 4 Ir at 2.78 Å [cuboctahedron]"}, "lowest_mixture_of_other_formulas": [{"formula": "NiPt", "space_group": "P4/mmm", "share_of_atoms": 0.5, "formation_energy_eV_per_atom": -0.132, "structure_is_from": "the Materials Project"}, {"formula": "Ir", "share_of_atoms": 0.5}], "energy_above_that_mixture_meV_per_atom": 64}, "notes_on_the_results": {"notes": ["The magnetic order is undecided, since the lowest states are too close to rank with confidence. DFT often gives a metal weak moments that the real one lacks, so this one's may not be real."]}, "run_times": {"relaxation_and_ground_state": ["The learned potential PET-OMat, first guess at the structure, which DFT may not use (4 atoms): 9 s on 4 vCPUs (Intel Xeon).", "r²SCAN single point, 12 runs: from 9 s (4 atoms, 800 k-points, light settings) to 23 s (8 atoms, 400 k-points, spin-polarised, light settings) on 4 vCPUs (AMD EPYC), summing to 3.1 min.", "r²SCAN single point (8 atoms, 1,944 k-points, spin-polarised): 25 s on 16 vCPUs (AMD EPYC).", "r²SCAN relaxation (4 atoms, 726 k-points, 6 steps): 16 s on 4 vCPUs (AMD EPYC).", "r²SCAN relaxation, 3 runs: from 14 s (4 atoms, 3,888 k-points, 5 steps) to 34 s (4 atoms, 3,888 k-points, spin-polarised, 6 steps) on 16 vCPUs (AMD EPYC), summing to 66 s.", "r²SCAN single point (8 atoms, 400 k-points, spin-polarised, light settings): 77 s on 4 vCPUs (AMD EPYC).", "r²SCAN single point with band energies (8 atoms, 1,944 k-points, bands at 205 k-points, spin-polarised): 39 s on 16 vCPUs (AMD EPYC).", "r²SCAN single point with density of states (8 atoms, 216 k-points, 1,728-point k-mesh for the density of states, spin-polarised): 18 s on 16 vCPUs (AMD EPYC).", "r²SCAN+SOC single point with density of states (8 atoms, 216 k-points, 1,728-point k-mesh for the density of states): 28 s on 16 vCPUs (AMD EPYC).", "Together these used 66 vCPU-minutes."]}}